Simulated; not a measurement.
{"formula": "MgTi4SnC2", "space_group": "P-6m2", "property": "relaxed structure and formation energy", "method": {"name": "r²SCAN", "program": "dft", "known_error": "On alloys and other crystals with few anions or none in our tests, it missed measured formation enthalpies by 0.05 eV per atom and volumes by 1.5% on average. Its competing phases and elements may have used any of our builds. Put on one zero, their energies agreed within 0.13 meV per atom in nine of ten, but about one magnetic run in fifty ended in another state."}, "notes": ["A learned potential took the relaxation's first steps, and DFT finished it. No distortion of lower symmetry was looked for, except any that an order of spins or orbitals brings, so the crystal may be unstable against one.", "The values with spin–orbit coupling rest on a further run, with no atom moved. All the others leave it out.", "The hull is built from a list of measured and predicted phases of these elements, in the same method. Most of those were relaxed by a learned potential and then loosely by DFT, which in a few left the potential's cell as it was.", "In our tests the cohesive energies of 22 transition metals missed by 0.4 eV per atom on average, and a compound carries its elements' errors in proportion.", "The states at the Fermi level are averaged over about 0.1 eV.", "A label such as Ti1 counts that element's sites, in the structure's order.", "Our list of phases has no other structure of this formula, so none was compared.", "r²SCAN puts grey tin, the reference for Sn, about 0.1 eV per atom too far below white tin, the metal (against the real difference in Mehl et al., arXiv:2010.07168). So a metal's formation energy can be about 0.1 eV too high for each Sn atom, as our fit to measured intermetallics also finds, with a wide scatter. That changes its energy above the hull only where elemental Sn is a competing phase."], "values": {"formation_energy_eV_per_atom": -0.671, "energy_above_hull_meV_per_atom": 35, "cohesive_energy_eV_per_atom": 5.54, "band_gap_eV": 0.0, "states_at_fermi_level_per_eV_per_atom": 0.35, "unenhanced_sommerfeld_coefficient_mJ_per_K2_per_mol_of_atoms": 0.83, "density_g_per_cm3": 4.9, "volume_Å3_per_atom": 15.2, "magnetic_order": "none", "formation_energy_with_spin_orbit_eV_per_atom": -0.671, "band_gap_with_spin_orbit_eV": 0.0, "states_at_fermi_level_with_spin_orbit_per_eV_per_atom": 0.35, "dimensions_of_bonding": 3, "is_polar": false, "nearest_neighbours_Å": {"Ti–C": 2.12, "Ti–Sn": 2.96, "Mg–Mg": 3.13}, "neighbours": {"Mg": "6 Mg at 3.13 Å and 6 Ti at 3.15 Å [anticuboctahedron]", "Ti1": "3 C at 2.13 Å, 9 Ti (3 at 2.87 and 6 at 3.13 Å) and 3 Sn at 2.96 Å", "Ti2": "3 C at 2.12 Å, 9 Ti (3 at 2.87 and 6 at 3.13 Å) and 3 Mg at 3.15 Å", "Sn": "6 Ti at 2.96 Å and 6 Sn at 3.13 Å [anticuboctahedron]", "C": "6 Ti (3 at 2.12 and 3 at 2.13 Å) [CTi₆ octahedron, angles 85 to 95°]"}, "lowest_mixture_of_other_formulas": [{"formula": "Ti3SnC", "space_group": "Cmcm", "share_of_atoms": 0.417, "formation_energy_eV_per_atom": -0.708, "structure_is_from": "Alexandria"}, {"formula": "Ti3SnC2", "space_group": "P6_3/mmc", "share_of_atoms": 0.25, "formation_energy_eV_per_atom": -0.892, "structure_is_from": "the Materials Project"}, {"formula": "Ti3C2", "space_group": "Fddd", "share_of_atoms": 0.208, "formation_energy_eV_per_atom": -0.903, "structure_is_from": "Alexandria"}, {"formula": "Mg", "share_of_atoms": 0.125}], "energy_above_that_mixture_meV_per_atom": 35}, "structure": {"cell": {"a": 3.132, "c": 14.307}, "sites": [["Mg", "1a", 0, 0, 0], ["Ti", "2g", 0, 0, 0.3363], ["Ti", "2h", "1/3", "2/3", 0.1806], ["Sn", "1d", "1/3", "2/3", 0.5], ["C", "2i", "2/3", "1/3", 0.2577]], "relaxed_in": "r²SCAN", "before_relaxation": {"source": "a calculated one from the Open Quantum Materials Database", "space_group": "P-6m2", "cell": {"a": 3.141, "c": 14.31}, "sites": [["Mg", "1a", 0, 0, 0], ["Ti", "2g", 0, 0, 0.3363], ["Ti", "2h", "1/3", "2/3", 0.1807], ["Sn", "1d", "1/3", "2/3", 0.5], ["C", "2i", "2/3", "1/3", 0.2577]]}}, "notes_on_the_results": {"notes": ["Through its 3 C, each Ti shares edges with 3 Ti, and corners with 9 Ti (Ti–C–Ti 95 to 180°). That count leaves out Mg and Sn.", "The formation energy is relative to hcp Mg, ω-Ti (lower in r²SCAN than its usual form), grey Sn and graphite.", "No lower state came from starting with parallel or opposed spins."]}, "run_times": {"relaxation_and_ground_state": ["The learned potential PET-MAD, first guess at the structure, which DFT may not use (8 atoms): 11 s on 4 vCPUs (AMD EPYC).", "r²SCAN single point, 11 runs: from 7 s (8 atoms, 363 k-points, light settings) to 32 s (16 atoms, 242 k-points, spin-polarised, light settings) on 4 vCPUs, summing to 2.4 min.", "r²SCAN single point, 3 runs (16 atoms, spin-polarised, light settings): from 18 s (216 k-points) to 22 s (288 k-points) on 16 vCPUs (AMD EPYC), summing to 59 s.", "r²SCAN relaxation (8 atoms, 432 k-points, 6 steps): 15 s on 4 vCPUs (AMD EPYC).", "r²SCAN single point with band energies (8 atoms, 507 k-points, bands at 164 k-points): 18 s on 4 vCPUs (AMD EPYC).", "r²SCAN single point with density of states (8 atoms, 162 k-points, 1,296-point k-mesh for the density of states): 12 s on 4 vCPUs (AMD EPYC).", "r²SCAN+SOC single point with density of states (8 atoms, 162 k-points, 1,296-point k-mesh for the density of states): 17 s on 16 vCPUs (AMD EPYC).", "Together these used 34 vCPU-minutes."]}}